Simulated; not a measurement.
{"formula": "Ni2ZrSi", "space_group": "Cmcm", "property": "orbital make-up of the electronic states", "method": {"name": "r²SCAN, with Löwdin's projections of the states", "program": "our DFT code", "known_error": "In our tests on 61 crystals, our DFT code and VASP agreed within 0.05 eV on a centre and 1 point on a share nine times in ten, but another choice of orbitals often changes a share by 10 to 60% of itself, and typically moves a centre by 0.1 eV, or by 0.3 for an early metal's d and 0.7 for a metal's p."}, "notes": ["Our DFT code projects the states on free atoms' orbitals, made orthogonal by Löwdin's method, and our own script averages over energy, so counts and shares are approximate.", "A shell's centre is the mean energy of the middle 80% of its filled states, over all its element's atoms, and its marks are the means around their 10% and 90% points. Its count includes its share of the bonds, so a formally empty shell has one too.", "Energies are from the Fermi level, and states are counted down to −12 eV, or −17 for Zr 4d and Si 3p. A shell may have gaps between its marks, so its centre is a mean and needn't be a level. Weight in a distant band can pull a mark far out, and the centre too.", "Densities of states are of both spins, and are converged to about 5%, except beside narrow peaks and in dips. Those at the Fermi level are averaged over about 0.1 eV, so beside a steep edge they take in its tail.", "The rest of the states lies in shells that aren't named, such as most elements' outer s, or in no orbital, as between the atoms. Most metals' empty p shells aren't projected on, so their neighbours' counts and shares take in part of that weight."], "structure": {"cell": {"a": 3.683, "b": 9.332, "c": 6.352}, "sites": [["Ni", "8f", 0, 0.1415, 0.0529], ["Zr", "4c", 0, 0.4337, 0.25], ["Si", "4c", 0, 0.7184, 0.25]], "relaxed_in": "r²SCAN", "starting_structure": "a calculated one from the Alexandria database"}, "values": {"filled_shells": {"Ni 3d": {"electrons_per_atom": 8.8, "centre_eV": -2.36, "lower_mark_eV": -3.9, "upper_mark_eV": -1.2}, "Zr 4d": {"electrons_per_atom": 3.2, "centre_eV": -2.66, "lower_mark_eV": -6.2, "upper_mark_eV": -0.6}, "Si 3p": {"electrons_per_atom": 3.2, "centre_eV": -4.04, "lower_mark_eV": -6.2, "upper_mark_eV": -0.9}}, "states_at_the_fermi_level_per_eV_per_atom": 0.61, "mean_states_per_eV_per_atom_in_ranges_from_the_fermi_level": {"−1.5 to 0 eV": 0.89, "−0.3 to 0 eV": 0.53, "0 to 0.3 eV": 0.66, "0 to 1.5 eV": 0.57}, "shares_at_the_fermi_level_percent": {"Ni 3d": 47, "Zr 4d": 29, "Si 3p": 16, "the rest": 9}, "states_at_the_fermi_level_per_eV_per_atom_of_its_element": {"Ni 3d": 0.58, "Zr 4d": 0.7, "Si 3p": 0.38}}, "ground_state": {"method": "r²SCAN", "program": "our DFT code", "energy_above_hull_meV_per_atom": 67, "magnetic_order": "none"}, "notes_on_the_results": {"notes": ["Within 1.5 eV of the Fermi level the density of states, per eV and atom and averaged over about 0.1 eV, is highest (2.13) at −1.35 eV. Within 1.5 eV of the Fermi level it is lowest (0.30) at +0.95 eV."]}, "run_times": {"this_property": ["Our DFT code, r²SCAN single point with density of states (8 atoms, 600 k-points, 3,971-point k-mesh for the density of states): 39 s on 16 vCPUs (Intel Xeon)."]}}